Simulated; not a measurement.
{"title": "Cl₂ breaking its Cl–Cl bond, on bare Ge(111), with adatoms and rest atoms (2×2)", "sort": "an etchant's dissociation", "process": "chemical etching, by neutral molecules or atoms in a vacuum, with no ions, light or solvent", "equation": "the surface + Cl₂(g) → 2 Cl (each on 1 Ge)", "notation": "A star marks an atom that is bound to the rest of the solid, a dot a dangling bond, and (g) one molecule or atom in the gas.", "surface": "bare Ge(111), with adatoms and rest atoms (2×2).", "molecules": ["Cl₂, chlorine"], "series": [{"series": "A molecule breaks one of its bonds on a bare surface (the surface: bare Ge(111), with adatoms and rest atoms (2×2))", "what_changes": "the etchant", "here": "Cl₂"}, {"series": "A molecule breaks one of its bonds on a bare surface (the etchant: Cl₂)", "what_changes": "the surface and its site", "here": "bare Ge(111), with adatoms and rest atoms (2×2)"}], "method": {"slab": "The slab was cut from the bulk crystal, with 3 bilayers, adatoms on T4 sites and an H-capped back. The lowest bilayer and its H are held. For this record DFT relaxed all but the 36 held atoms of the slab's 87 (Ge₇₅H₁₂), in a periodic cell of 13.86 by 13.86 Å at 120° (1.66 nm²) that is 27.5 Å high. The cell's sides and the held atoms' places were set beforehand, with our DFT code, another plane-wave PAW code.", "dft": "Plane-wave PAW DFT in VASP 6.6.1, with a cutoff of 500 eV, a 2×2 mesh of k-points shifted from Γ by 0.5 and 0.5 of a step, Gaussian smearing of 0.01 eV and a dipole correction. Each gas is one molecule in a box, at the same cutoff. The PAW datasets are VASP's Cl_h, Ge_GW, Ge_d and H_GW, whose projectors are applied in real space on slabs. Of an element's two, the one with the d shell as valence is for its atoms in the bonds that the search named, those that leave, those bound to N, O or F before the step, and a gas's. Structures were converged on r²SCAN+rVV10's own forces, to 0.045 eV/Å unless a doubt says otherwise, by our optimiser, in which a learned potential only chooses the next point. Each energy is then a single point from a fresh start, with its total moment held at a whole number. Where a closed shell on a slab had orbitals that polarise easily, or a narrow gap, a start with opposed moments was tried too, and a triplet if that won, if the gap was narrow or, in r²SCAN+rVV10, if one atom had filled and empty levels close together. A molecule with a small gap was tried at other total moments. Other methods began from r²SCAN+rVV10's moments, and on a slab kept an open shell's total. The lowest state is given, and that search can miss a lower one. The values in HSE06-D3(BJ), rev-vdW-DF2 and RPBE are such single points on r²SCAN+rVV10's structures, and not those methods' own minima or saddles. RPBE has no dispersion term, so can put a state that dispersion binds, as it does a large adsorbed molecule, far too high. Short launches in RPBE start each run, seed its spins, and print the charges of r²SCAN+rVV10's orbitals, which they then hold still. Their energies and forces, of which VASP can warn, aren't used. HSE06's exact exchange is on VASP's coarser grid (PRECFOCK = Fast), which by an estimate puts about 1% of such cases off by 0.02 to 0.05 eV, or over 10% of a small value.", "search": "Paths were searched with the potential PET-MAD (PET-MAD-S 1.6, learned from r²SCAN without spin), with D3(BJ) added. From 4 choices of reacting atoms it relaxed 80 poses with the bonds half made, tried to climb from 16 of them to saddles, and drove the bonds from 10 other starts, and found 10 paths, repeats included. The choices were of these sorts: with only Cl drawn to Ge; with Cl drawn to Ge and Cl to Ge. One of the lowest paths was then tried in DFT. A lower path, or another reaction altogether, may exist. Any barrier between the gas and the path's start wasn't searched for in DFT. Beside those counts, a second search from 40 new starts, with another learned potential, offered DFT no further path. The lowest product was also sought by a second search, from new starts.", "zero_point_terms": "They are harmonic, from the vibrations of 7 atoms at and around the reacting bonds, with all the others held. DFT's are from central differences of 0.03 Å, which soften the turning of an X–H, so that a free H₂'s or HF's reads up to about 200i cm⁻¹. "}, "known_errors": ["This sort of step hasn't been checked against measurements. Where 17 saddles from the same search were set against experiments, mostly for small molecules on silicon and metals, r²SCAN+rVV10's energy from the gas was off by 0.38 eV on average (70% of their mean size), and too low in 16. These checks, and any counts of repeated searches, are from calculations in our DFT code, another code. The quickest 26 of 28 steps that were searched afresh in both codes had the same sort of outcome, though in one a search found only a part of the path. Their r²SCAN+rVV10 barriers and other energies differed by a mean 0.018 eV (under 2%), and by at most 0.05 eV but for two reaction energies (0.13 and 0.28 eV), whose searches probably found different products. The other 2 weren't compared.", "In a random 44 steps with a whole barrier, a harder search from another seed moved that by a mean 0.04 eV (3%), and lowered no highest saddle by over 0.05 eV, but in two it found only a barrier 0.3 or 0.5 eV (5 or 48%) higher. Of eight with a partial or stray path, it lowered one by 1.05 eV (75% of those barriers' mean). Of 11 with no barrier, it gave a saddle in one. ", "Energies are electronic ones, extrapolated to no smearing, with no zero-point, thermal or entropy terms and no spin–orbit coupling. They hold for this slab and coverage, and the slab's size wasn't varied for this case."], "doubts": ["Some of these results are doubtful; see the notes after them."], "reacting_bonds": {"mechanism_searched": "One Cl–Cl bond parts. The halves were drawn towards open atoms of the surface, but are free to end anywhere, or to part further.", "site_and_mechanism": "with only Cl drawn to Ge", "bonds_to_break": ["Cl88–Cl89"], "pairs_that_the_search_drew_together": ["Ge73–Cl88"]}, "outcome": "No barrier was found along this path. DFT followed it downhill to the reacted state. It starts 0.11 eV below the reactants apart, with the gas's nearest atom 4.4 Å from one of the surface's.", "values": [{"quantity": "barrier from the path's start to its end", "definition": "No saddle was found, in r²SCAN+rVV10. The other methods didn't test that.", "eV": {"r²SCAN+rVV10": 0.0}}, {"quantity": "reaction energy", "definition": "The energy of the path's end less that of the reactants apart. It's negative where the step releases energy. The product is the minimum in which this path ends, and may not be the lowest.", "eV": {"r²SCAN+rVV10": -4.12, "HSE06-D3(BJ)": -4.12, "rev-vdW-DF2": -3.65, "RPBE": -3.31}, "agreement": "The slab's 3 methods with dispersion agree on the sign, and span 0.47 eV, or 11% of r²SCAN+rVV10's value. RPBE, without dispersion, has the same sign as r²SCAN+rVV10.", "zero_point_term_to_add_eV": {"r²SCAN+rVV10": 0.03}}], "notes": ["A separate search over sites and conformers found no product of this equation alone that lies more than 0.05 eV below this path's."], "states": {"about": "All of these are r²SCAN+rVV10's, unless a key names another method. An atom's number is its place in the cell, and a bonded neighbour is any atom within about 1.3 times the sum of the covalent radii, which at a saddle can be a mere contact. Energies count from the surface before the step, with any arriving gas far away. A slab's gap and edges are those of the whole thin slab at its k-points, surface states and underside included, so they aren't the material's own. Those points omit Γ, so they can overstate even the slab's gap, and serve only to compare states. Where a molecule has no bound empty level, its LUMO is a state of its box. The dipole is the whole cell's, and is positive where its positive end is on top. Bader's charges are left out where their basins were doubtful, and on a slab with covalent bonds between like atoms, where their signs can mislead. Hirshfeld's are on another scale, and are usually several times smaller. ", "in_order": [{"state": "the surface before the step", "is": "a minimum", "bonded_neighbours_Å": {"Ge73": "Ge49 2.59, Ge61 2.63, Ge71 2.63, Ge62 2.64"}, "hirshfeld_charges_e": {"Ge73": 0.07}, "gap_eV": {"r²SCAN+rVV10": 0.59, "HSE06-D3(BJ)": 0.86}, "band_edges_from_the_vacuum_eV": {"r²SCAN+rVV10": {"highest_filled": -4.79, "lowest_empty": -4.2}, "HSE06-D3(BJ)": {"highest_filled": -4.87, "lowest_empty": -4.01}}, "dipole_e_Å": -0.23}, {"state": "the arriving gas", "is": "a molecule of Cl₂", "lengths_Å": {"Cl88–Cl89": 1.99}, "bonded_neighbours_Å": {"Cl88": "Cl89 1.99", "Cl89": "Cl88 1.99"}, "hirshfeld_charges_e": {"Cl88": 0.0, "Cl89": 0.0}, "homo_lumo_gap_eV": {"r²SCAN+rVV10": 3.5, "HSE06-D3(BJ)": 4.8}}, {"state": "the path's start", "is": "no minimum, but the point from which DFT's free relaxation began, as the potential's search placed it", "energy_eV": -0.11, "lengths_Å": {"Cl88–Cl89": 1.99, "Ge73–Cl88": 4.43}}, {"state": "the path's end", "is": "a minimum", "energy_eV": -4.12, "lengths_Å": {"Cl88–Cl89": 4.85, "Ge73–Cl88": 2.19}, "bonded_neighbours_Å": {"Ge73": "Cl88 2.19, Ge61 2.62, Ge62 2.62, Ge71 2.64, Ge49 2.86", "Cl88": "Ge73 2.19", "Cl89": "Ge65 2.20"}, "hirshfeld_charges_e": {"Ge73": 0.13, "Cl88": -0.18, "Cl89": -0.16}, "gap_eV": {"r²SCAN+rVV10": 0.52, "HSE06-D3(BJ)": 0.79}, "dipole_e_Å": -0.65, "other_bonds_since_the_reactants": "Ge65–Cl89 formed"}]}, "structures": {"about": "Positions in Å of the reacting groups and the atoms that hold them, with the vacuum along +z. The minima and saddles are r²SCAN+rVV10's. The slab is periodic in its plane, so two bonded atoms may be printed a cell apart.", "the path's start": "Ge49 2.32 0.02 13.64; Ge61 3.42 -1.90 14.79; Ge62 3.42 1.93 14.79; Ge65 6.93 0.01 15.51; Ge71 0.11 0.01 14.79; Ge73 2.32 0.01 16.23; Cl88 2.98 0.76 20.54; Cl89 4.82 0.57 19.80", "the path's end": "Ge49 2.32 0.01 13.59; Ge61 3.33 -1.83 14.88; Ge62 3.34 1.85 14.88; Ge65 6.94 0.01 14.86; Ge71 0.21 0.01 14.86; Ge73 2.31 0.01 16.45; Cl88 2.37 0.01 18.63; Cl89 6.95 0.00 17.06"}, "notes_on_the_results": {"doubts": ["The (2×2) pattern is a model of the real face's larger c(2×8) reconstruction."]}, "run_times": ["search for the step's paths with the learned potential PET-MAD and D3(BJ) (89 atoms): 1,211 s on 16 vCPUs (AMD EPYC).", "starts for a second search with the learned potential PET-MAD and D3(BJ) (89 atoms): 371 s on 8 vCPUs (AMD EPYC).", "searches for saddles and their ends with a learned potential, and not DFT (89 atoms): 9 s on one shared H100.", "r²SCAN+rVV10 relaxation in VASP, with the learned potential PET-MAD choosing the steps, 5 runs (87 to 89 atoms): 611 to 7,335 s each on 32 vCPUs (AMD EPYC, Intel Xeon).", "r²SCAN+rVV10 single point in VASP, after a rough start in RPBE, 7 runs (87 to 89 atoms): 1,690 to 22,054 s each on 32 vCPUs (AMD EPYC, Intel Xeon).", "r²SCAN+rVV10 relaxation of a molecule in VASP, with the learned potential PET-MAD choosing the steps (2 atoms): 92 s on 8 vCPUs (AMD EPYC).", "r²SCAN+rVV10 single point of a molecule in VASP, after a rough start in RPBE (2 atoms): 130 s on 8 vCPUs (AMD EPYC).", "r²SCAN+rVV10 search for saddles and their ends in VASP, with the learned potential PET-MAD choosing the steps (89 atoms): 4,852 s on 32 vCPUs (Intel Xeon).", "search for the lowest product with the learned potential PET-MAD and D3(BJ) (89 atoms): 258 s on 16 vCPUs (AMD EPYC).", "first guesses at the step's saddles with the learned potential PET-MAD and D3(BJ) (89 atoms): 248 s on 16 vCPUs (AMD EPYC).", "relaxations with a learned potential, and not DFT (89 atoms): 30 s on one shared H100.", "checks of the proposed structures with the learned potential PET-MAD and D3(BJ) (89 atoms): 14 s on 8 vCPUs (Intel Xeon).", "rev-vdW-DF2 single point of a molecule in VASP, after a rough start in RPBE (2 atoms): 137 s on 8 vCPUs (AMD EPYC).", "RPBE single point of a molecule in VASP, after a rough start in RPBE (2 atoms): 50 s on 8 vCPUs (AMD EPYC).", "HSE06-D3(BJ) single point of a molecule in VASP, after a rough start in RPBE (2 atoms): 31 s on 8 vCPUs (AMD EPYC).", "a single point in VASP, with no result as it ran out of memory: 512 s on 16 vCPUs (Intel Xeon).", "rev-vdW-DF2 single point in VASP, after a rough start in RPBE (87 atoms): 770 s on 32 vCPUs (AMD EPYC).", "RPBE single point in VASP, after a rough start in RPBE, 2 runs (87 to 89 atoms): 600 to 669 s each on 16 vCPUs (AMD EPYC).", "HSE06-D3(BJ) single point in VASP, after a rough start in RPBE, 2 runs (87 to 89 atoms): 1,058 to 1,622 s each on 32 vCPUs (Intel Xeon).", "rev-vdW-DF2 single point in VASP, after a rough start in RPBE (89 atoms): 1,054 s on 16 vCPUs (AMD EPYC).", "r²SCAN+rVV10 force constants by finite differences in VASP, 2 runs (87 to 89 atoms): 5,699 to 13,559 s each on 32 vCPUs (AMD EPYC, Intel Xeon).", "r²SCAN+rVV10 force constants by finite differences in VASP (2 atoms): 271 s on 8 vCPUs (AMD EPYC)."]}